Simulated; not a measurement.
{"formula": "CaAu3Al7", "space_group": "R-3c", "property": "electric field gradients and quadrupole couplings", "method": {"name": "r²SCAN", "program": "dft", "known_error": "These runs use's own PAW data, which differ from the ground state's."}, "notes": ["The gradients are for atoms at rest. Vzz is the tensor's principal value of largest size. A coupling is the size of eQVzz/h, for the isotope's tabulated quadrupole moment Q (Stone, IAEA, INDC(NDS)-0833, 2021). A site's number counts its element's sites in the structure's order.", "Spin–orbit coupling is left out, which can move the gradients at and beside Au. In our tests it moved some heavy elements' by next to nothing, and Bi's in Bi₂Se₃ by over half."], "caution": "Some of these results are doubtful; see the notes after them.", "structure": {"cell": {"a": 8.05, "c": 21.234}, "sites": [["Ca", "6b", 0, 0, 0], ["Au", "18e", 0.3254, 0, 0.25], ["Al", "6a", 0, 0, 0.25], ["Al", "36f", 0.0099, 0.2049, 0.1377]], "relaxed_in": "r²SCAN", "starting_structure": "a calculated one from the Materials Cloud three-dimensional crystals database, as copied in the data set Massive Atomic Diversity"}, "values": {"sites": {"Ca": {"Vzz_1e21_V_per_m2": 0.71, "asymmetry": 0.0, "isotope": "43Ca", "quadrupole_coupling_size_MHz": 0.703, "highest_NQR_line_MHz": 0.151}, "Au": {"Vzz_1e21_V_per_m2": -11.1, "asymmetry": 0.5, "Vzz_axis": "at 31° to its shortest bond (to Al)", "isotope": "197Au", "quadrupole_coupling_size_MHz": 146, "highest_NQR_line_MHz": 76.3}, "Al1": {"Vzz_1e21_V_per_m2": -0.42, "asymmetry": 0.0, "isotope": "27Al", "quadrupole_coupling_size_MHz": 1.49, "highest_NQR_line_MHz": 0.446}, "Al2": {"Vzz_1e21_V_per_m2": 2.05, "asymmetry": 0.45, "isotope": "27Al", "quadrupole_coupling_size_MHz": 7.28, "highest_NQR_line_MHz": 2.11}}}, "ground_state": {"method": "r²SCAN", "program": "dft", "energy_above_hull_meV_per_atom": 13, "magnetic_order": "none"}, "notes_on_the_results": {"notes": ["By Löwdin's projections in the DFT code, Au's d orbitals hold 9.50 electrons, and dxy + dx²−y² − (dxz + dyz)/2 − dz² is +0.05, with z along the axis of Vzz. These counts move charge from anions to cations, so they compare only between sites with like neighbours, and to about 0.03 electron. A positive imbalance makes Vzz more positive, but uneven p orbitals, which aren't counted, often outweigh it.", "The gradient at Au is less sure than the known error says. Those of linear gold(I) were 11 to 38% too small, and those of square-planar gold(III) up to 1.9 mm/s off, most of all where the measured one is near zero.", "At Ca, Al1 and Al2, a coarser mesh of k-points may change the gradient by up to a quarter, or by 0.04 × 10²¹ V/m² where it is small."]}, "run_times": {"this_property": ["r²SCAN single point with electric field gradients (22 atoms, 8×8×8 k-mesh): 2.4 min on 4 vCPUs (Intel Xeon).", "r²SCAN single point with electric field gradients on a coarser k-mesh as a check (22 atoms, 6×6×6 k-mesh): 77 s on 4 vCPUs (Intel Xeon).", "r²SCAN single point (22 atoms, 6×6×6 k-mesh): 12 s on 16 vCPUs (AMD EPYC).", "Together these used 18 vCPU-minutes."]}}